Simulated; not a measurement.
{"formula": "C10H10LiNO3", "space_group": "C2", "property": "electric field gradients and quadrupole couplings", "method": {"name": "r²SCAN+rVV10", "program": "dft", "known_error": "In our tests on 74 crystals, 83 quadrupole couplings of various elements lay typically 10% from the measured ones, and within 25% four times in five, though small ones can be far off."}, "notes": ["The gradients are for atoms at rest. Vzz is the tensor's principal value of largest size. A coupling is the size of eQVzz/h, for the isotope's tabulated quadrupole moment Q (Stone, IAEA, INDC(NDS)-0833, 2021). A site's number counts its element's sites in the structure's order.", "Our tests had no ²H, and no ¹⁴N in a molecule. Where water or a CH₃, NH₃ or NH₄ group turns, a measured coupling is an average, and can be far smaller.", "The remaining notes are on the crystal's structure and ground state.", "The gap in r²SCAN+rVV10 is typically 20 to 30% too narrow, by our tests."], "caution": "Some of these results are doubtful; see the notes after them.", "values": {"sites": {"Li": {"Vzz_1e21_V_per_m2": 0.026, "asymmetry": 0.82, "isotope": "7Li", "quadrupole_coupling_size_MHz": 0.025, "highest_NQR_line_MHz": 0.014}, "C1": {"Vzz_1e21_V_per_m2": 1.16, "asymmetry": 0.57}, "C2": {"Vzz_1e21_V_per_m2": 3.37, "asymmetry": 0.24}, "C3": {"Vzz_1e21_V_per_m2": 3.76, "asymmetry": 0.21}, "C4": {"Vzz_1e21_V_per_m2": 3.37, "asymmetry": 0.21}, "C5": {"Vzz_1e21_V_per_m2": 1.89, "asymmetry": 0.26}, "C6": {"Vzz_1e21_V_per_m2": 4.0, "asymmetry": 0.5}, "C7": {"Vzz_1e21_V_per_m2": 2.13, "asymmetry": 0.3}, "C8": {"Vzz_1e21_V_per_m2": 3.14, "asymmetry": 0.32}, "C9": {"Vzz_1e21_V_per_m2": 1.1, "asymmetry": 0.89}, "C10": {"Vzz_1e21_V_per_m2": 3.33, "asymmetry": 0.63}, "O1": {"Vzz_1e21_V_per_m2": -13.7, "asymmetry": 0.37, "isotope": "17O", "quadrupole_coupling_size_MHz": 8.5, "highest_NQR_line_MHz": 2.48}, "O2": {"Vzz_1e21_V_per_m2": -13.3, "asymmetry": 0.74, "isotope": "17O", "quadrupole_coupling_size_MHz": 8.23, "highest_NQR_line_MHz": 2.27}, "O3": {"Vzz_1e21_V_per_m2": -12.1, "asymmetry": 0.73, "isotope": "17O", "quadrupole_coupling_size_MHz": 7.48, "highest_NQR_line_MHz": 2.07}, "N": {"Vzz_1e21_V_per_m2": 3.14, "asymmetry": 0.58, "Vzz_axis": "at 82° to the line to its nearest atom, an H", "isotope": "14N", "quadrupole_coupling_size_MHz": 1.55, "highest_NQR_line_MHz": 1.39}, "H1": {"Vzz_1e21_V_per_m2": 2.57, "asymmetry": 0.05, "isotope": "2H", "quadrupole_coupling_size_MHz": 0.177, "highest_NQR_line_MHz": 0.135}, "H2": {"Vzz_1e21_V_per_m2": 2.77, "asymmetry": 0.03, "isotope": "2H", "quadrupole_coupling_size_MHz": 0.191, "highest_NQR_line_MHz": 0.145}, "H3": {"Vzz_1e21_V_per_m2": 2.84, "asymmetry": 0.04, "isotope": "2H", "quadrupole_coupling_size_MHz": 0.196, "highest_NQR_line_MHz": 0.149}, "H4": {"Vzz_1e21_V_per_m2": 2.79, "asymmetry": 0.02, "isotope": "2H", "quadrupole_coupling_size_MHz": 0.193, "highest_NQR_line_MHz": 0.146}, "H5": {"Vzz_1e21_V_per_m2": 2.85, "asymmetry": 0.05, "isotope": "2H", "quadrupole_coupling_size_MHz": 0.197, "highest_NQR_line_MHz": 0.15}, "H6": {"Vzz_1e21_V_per_m2": 2.95, "asymmetry": 0.09, "isotope": "2H", "quadrupole_coupling_size_MHz": 0.204, "highest_NQR_line_MHz": 0.157}, "H7": {"Vzz_1e21_V_per_m2": 2.66, "asymmetry": 0.14, "isotope": "2H", "quadrupole_coupling_size_MHz": 0.184, "highest_NQR_line_MHz": 0.145}, "H8": {"Vzz_1e21_V_per_m2": 2.77, "asymmetry": 0.06, "isotope": "2H", "quadrupole_coupling_size_MHz": 0.192, "highest_NQR_line_MHz": 0.147}, "H9": {"Vzz_1e21_V_per_m2": 2.87, "asymmetry": 0.07, "isotope": "2H", "quadrupole_coupling_size_MHz": 0.198, "highest_NQR_line_MHz": 0.152}, "H10": {"Vzz_1e21_V_per_m2": 2.81, "asymmetry": 0.07, "isotope": "2H", "quadrupole_coupling_size_MHz": 0.194, "highest_NQR_line_MHz": 0.149}}}, "structure": {"cell": {"a": 14.362, "b": 5.045, "c": 13.557, "beta": 112.73}, "sites": [["Li", "4c", 0.1913, 0.0058, 0.01], ["C", "4c", 0.0045, 0.2224, 0.7492], ["C", "4c", 0.0043, 0.3752, 0.1583], ["C", "4c", 0.0959, 0.5121, 0.9105], ["C", "4c", 0.127, 0.7083, 0.626], ["C", "4c", 0.1297, 0.524, 0.549], ["C", "4c", 0.154, 0.6041, 0.2873], ["C", "4c", 0.1943, 0.6949, 0.7305], ["C", "4c", 0.2018, 0.3278, 0.5792], ["C", "4c", 0.2271, 0.8093, 0.3145], ["C", "4c", 0.2297, 0.9953, 0.2347], ["O", "4c", 0.0952, 0.7571, 0.9217], ["O", "4c", 0.166, 0.9824, 0.138], ["O", "4c", 0.1716, 0.3619, 0.9506], ["N", "4c", 0.0844, 0.5733, 0.1921], ["H", "4c", 0.0219, 0.2341, 0.1064], ["H", "4c", 0.0239, 0.3532, 0.6958], ["H", "4c", 0.0637, 0.0756, 0.7824], ["H", "4c", 0.0652, 0.1162, 0.2963], ["H", "4c", 0.0709, 0.8655, 0.6022], ["H", "4c", 0.075, 0.5366, 0.4675], ["H", "4c", 0.0871, 0.7145, 0.1378], ["H", "4c", 0.1556, 0.4659, 0.3493], ["H", "4c", 0.1926, 0.8372, 0.7898], ["H", "4c", 0.2055, 0.1828, 0.5214]], "relaxed_in": "r²SCAN+rVV10", "starting_structure": "a measured one from the Crystallography Open Database"}, "ground_state": {"method": "r²SCAN+rVV10", "program": "dft", "energy_above_hull_meV_per_atom": 158, "magnetic_order": "none"}, "notes_on_the_results": {"notes": ["By Löwdin's projections, N's p orbital along the axis of Vzz holds 1.19 electrons, and the two across it 1.38 each on average. These counts move charge from anions to cations, so they compare only between sites with like neighbours, and to about 0.03 electron. In our tests an imbalance of under 0.2 electron followed the gradient poorly.", "Where the asymmetry is near 1, Vzz's sign and axis say little.", "The remaining notes are on the crystal's structure and ground state.", "Its volume ends 5% smaller than in the measured structure from which it began. The calculation leaves out thermal and zero-point expansion."]}, "run_times": {"this_property": ["r²SCAN+rVV10 single point with electric field gradients (50 atoms, 120 k-points): 44 s on 16 vCPUs (Intel Xeon).", "r²SCAN+rVV10 single point (50 atoms, 120 k-points): 39 s on 16 vCPUs (AMD EPYC).", "Together these used 22 vCPU-minutes."]}}